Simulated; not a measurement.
{"material": "amorphous Ga₆₃Al₂₂Zn₁₅ oxide", "family": "amorphous oxide semiconductors", "design": {"base": "Ga", "second": "Zn", "second_percent": 15, "third": "Al", "third_percent": 22, "fourth": null, "fourth_percent": 0}, "nominal_atomic_percent": {"Al": 9.07, "Ga": 25.98, "O": 58.76, "Zn": 6.19}, "method": "One cell of this glass, which learned potentials quenched from the melt and DFT then relaxed. One cell's values scatter about the glass's. Springs kept the hot anions from pairing. So fast a quench leaves more disorder than a real glass has, and the composition may really crystallise or unmix. VASP then calculated the cells in r²SCAN+rVV10 at one k-point, without spin. A cell counts as relaxed if no force is over 0.15 eV/Å. A learned potential proposes how the ions follow a strain or a field, and directions in which it slides are pinned. That can leave one cell's modulus a fifth too high. The moduli are Voigt's averages, an upper bound. Neighbours are counted within 1.32 times the cation's usual distance to its three nearest anions, and their means are over the cations. The mean bond length averages each kind of bond's median. The formation energy is from the elements' crystals and molecules, whose runs had their own cutoff and k-meshes, with no correction. The electrons' responses are plain r²SCAN's. The spectrum is of independent electrons on a finer mesh, with the empty bands raised by HSE06's shift. Tauc's line is fitted where α is 30,000 to 200,000 per cm, and no gap is given where it ends well below the cells' lowest transitions. The index is at 633 nm, from ε∞ in a finite field, with that spectrum's dispersion.", "check_against_measurements": {"summary": "Against measurements on dense films and bulk glasses of oxides and oxynitrides, this method's mean error, and its root-mean-square error in a change, were: density 1% low and 5% (45 cases); Young's modulus 18% low and 21% (29 cases); index 1% high and 3% (34 cases); dielectric constant κ 3% low and 37% (76 cases); Tauc gap 13% low and 23% (31 cases, and 1 with no value). Over amorphous materials of all sorts, they were 1% high and 2% for 50 bond lengths, and 1% high and 13% for 53 coordination numbers. No formation energy or thermal conductivity was compared.", "properties": {"density": {"bar": "met", "least_change_taken_as_resolved": "12%"}, "Young's modulus": {"bar": "missed, with an error in a change of 21% (23% among films), against a bar of 11% and 64% for predicting no change", "least_change_taken_as_resolved": "26%"}, "refractive index": {"bar": "missed, with an error in a change of 4.1% among films, against a bar of 3.5% and 19% for predicting no change", "least_change_taken_as_resolved": "7%"}, "dielectric constant κ": {"bar": "missed, with an error in a change of 37% (45% among films), against a bar of 15% and 90% for predicting no change", "least_change_taken_as_resolved": "57%"}, "mean bond length": {"bar": "missed, with an error in a change of 2.7% among films, against a bar of 2% and 22% for predicting no change", "least_change_taken_as_resolved": "4%"}, "mean coordination number": {"bar": "missed, with an error in a change of 13% (15% among films), against a bar of 10% and 69% for predicting no change", "least_change_taken_as_resolved": "17%"}}}, "atoms_in_the_cell": {"Al": 9, "Ga": 27, "O": 60, "Zn": 6}, "density_g_per_cm3": 4.96, "youngs_modulus_gpa": 132.253, "mean_coordination": 4.619, "mean_bond_length_angstrom": 1.893, "formation_energy_ev_per_atom": -2.217, "bulk_modulus_gpa": 106.407, "shear_modulus_gpa": 51.148, "failures": [], "structure_from_the_learned_potential": {"cubic_cell_side_angstrom": 10.558, "positions_angstrom": {"Al": [[9.817, 10.454, 2.409], [2.753, 8.434, 6.563], [5.196, 4.182, 1.95], [5.648, 6.476, 3.269], [5.113, 7.506, 7.48], [9.603, 0.975, 10.05], [9.897, 2.509, 2.164], [2.371, 9.638, 1.95], [9.874, 4.476, 5.825]], "Ga": [[3.047, 8.294, 9.96], [7.953, 3.999, 0.1], [0.93, 7.177, 1.165], [10.551, 1.866, 5.94], [2.534, 5.22, 6.387], [8.264, 7.677, 0.994], [2.669, 5.034, 9.661], [5.536, 6.293, 10.317], [4.06, 1.343, 2.965], [1.813, 3.454, 3.928], [7.346, 5.516, 5.675], [7.099, 0.833, 3.526], [7.926, 8.241, 3.896], [4.744, 1.372, 8.458], [9.327, 5.443, 2.85], [6.226, 10.238, 6.438], [6.506, 1.596, 0.383], [5.179, 3.415, 4.986], [2.301, 2.448, 1.061], [0.577, 9.411, 4.854], [4.668, 8.735, 4.248], [2.183, 6.72, 3.787], [5.24, 4.398, 7.804], [7.674, 2.701, 7.554], [7.091, 9.649, 9.239], [5.57, 9.31, 1.371], [1.652, 2.664, 8.526]], "O": [[1.365, 9.066, 0.295], [0.488, 6.006, 2.614], [4.087, 7.027, 3.964], [9.861, 7.274, 0.207], [5.676, 1.918, 3.953], [1.045, 2.962, 2.333], [9.079, 3.987, 1.622], [8.833, 1.332, 3.095], [6.566, 8.824, 7.679], [4.605, 8.796, 6.125], [3.029, 1.425, 8.98], [0.279, 1.292, 8.856], [4.525, 4.882, 9.528], [9.335, 3.001, 6.732], [1.652, 7.835, 5.214], [2.101, 4.43, 8.049], [6.358, 3.365, 0.916], [4.743, 7.592, 9.278], [3.202, 2.288, 4.358], [5.175, 5.917, 1.537], [4.84, 0.881, 6.685], [2.103, 7.904, 2.405], [2.204, 6.602, 10.41], [2.006, 10.045, 6.094], [7.608, 0.742, 7.35], [3.744, 10.082, 3.461], [8.8, 5.836, 6.796], [10.294, 1.04, 1.113], [2.574, 5.017, 4.414], [8.253, 3.981, 8.867], [10.266, 8.638, 7.646], [7.969, 6.66, 2.507], [6.703, 3.776, 6.146], [6.143, 6.023, 7.455], [1.747, 3.504, 10.286], [6.137, 0.497, 1.863], [5.923, 2.795, 8.49], [7.393, 5.974, 10.342], [9.984, 0.225, 5.529], [0.811, 10.07, 3.11], [8.873, 9.984, 9.626], [1.619, 2.075, 6.743], [6.702, 6.958, 4.759], [3.869, 3.083, 1.892], [8.217, 1.969, 10.438], [4.106, 4.019, 6.39], [3.431, 6.774, 6.987], [0.681, 5.514, 6.165], [9.532, 8.244, 4.829], [8.625, 9.189, 2.285], [6.815, 8.554, 0.2], [5.613, 4.644, 3.622], [3.87, 9.106, 0.863], [6.936, 9.954, 4.708], [0.158, 3.214, 4.671], [2.814, 0.814, 1.592], [5.789, 0.387, 9.719], [2.62, 8.956, 8.301], [5.992, 8.33, 2.882], [8.752, 4.892, 4.485]], "Zn": [[9.137, 10.07, 7.126], [8.018, 5.874, 8.495], [3.073, 1.06, 5.843], [10.25, 7.183, 6.356], [10.494, 8.682, 9.521], [1.657, 0.039, 8.107]]}}, "structure_relaxed_by_dft": {"cubic_cell_side_angstrom": 10.52, "positions_angstrom": {"Al": [[9.796, 10.43, 2.352], [2.739, 8.42, 6.561], [5.224, 4.169, 1.968], [5.618, 6.464, 3.277], [5.105, 7.493, 7.46], [9.614, 1.003, 10.042], [9.985, 2.564, 2.438], [2.37, 9.617, 1.976], [9.737, 4.468, 5.793]], "Ga": [[3.029, 8.242, 9.954], [8.027, 3.946, 0.139], [0.914, 7.144, 1.205], [10.448, 1.839, 5.807], [2.528, 5.197, 6.351], [8.225, 7.617, 0.976], [2.64, 5.008, 9.629], [5.524, 6.268, 10.291], [4.1, 1.337, 2.908], [1.814, 3.431, 3.939], [7.242, 5.516, 5.712], [7.092, 0.821, 3.499], [7.883, 8.218, 3.871], [4.726, 1.368, 8.399], [9.264, 5.427, 2.88], [6.209, 10.197, 6.41], [6.447, 1.634, 0.343], [5.118, 3.363, 4.992], [2.337, 2.423, 1.001], [0.552, 9.368, 4.832], [4.662, 8.723, 4.243], [2.153, 6.686, 3.799], [5.248, 4.363, 7.798], [7.664, 2.675, 7.593], [7.092, 9.655, 9.195], [5.559, 9.283, 1.334], [1.589, 2.703, 8.372]], "O": [[1.331, 9.036, 0.314], [0.474, 6.0, 2.687], [4.058, 7.018, 3.965], [9.832, 7.182, 0.21], [5.7, 1.92, 3.93], [1.176, 3.048, 2.267], [9.108, 3.945, 1.69], [8.823, 1.281, 3.113], [6.567, 8.781, 7.649], [4.578, 8.798, 6.136], [2.97, 1.437, 8.781], [0.256, 1.304, 8.749], [4.498, 4.858, 9.498], [9.278, 2.974, 6.648], [1.633, 7.812, 5.24], [1.974, 4.519, 8.011], [6.411, 3.385, 0.95], [4.725, 7.564, 9.248], [3.255, 2.303, 4.329], [5.166, 5.899, 1.552], [4.861, 0.944, 6.607], [2.062, 7.908, 2.446], [2.206, 6.559, 10.441], [1.968, 10.051, 6.123], [7.576, 0.723, 7.386], [3.713, 10.066, 3.47], [8.772, 5.811, 6.776], [10.292, 1.128, 1.142], [2.614, 4.981, 4.398], [8.311, 3.976, 8.85], [10.226, 8.538, 7.627], [7.902, 6.631, 2.514], [6.636, 3.746, 6.205], [6.137, 6.009, 7.439], [1.747, 3.447, 10.176], [6.106, 0.51, 1.839], [5.925, 2.774, 8.567], [7.391, 5.958, 10.324], [9.891, 0.169, 5.541], [0.818, 10.091, 3.113], [8.896, 9.96, 9.583], [1.559, 2.284, 6.513], [6.644, 6.966, 4.771], [3.953, 3.018, 1.802], [8.168, 1.933, 10.328], [4.061, 3.966, 6.43], [3.434, 6.756, 6.948], [0.657, 5.411, 5.975], [9.511, 8.167, 4.763], [8.624, 9.144, 2.234], [6.804, 8.529, 0.169], [5.572, 4.636, 3.651], [3.845, 9.033, 0.898], [6.907, 9.9, 4.684], [10.513, 3.071, 4.358], [2.833, 0.787, 1.538], [5.711, 0.358, 9.689], [2.584, 8.893, 8.297], [5.972, 8.31, 2.86], [8.607, 4.843, 4.48]], "Zn": [[9.135, 10.029, 7.194], [8.047, 5.868, 8.503], [3.038, 1.092, 5.832], [10.243, 7.123, 6.299], [10.461, 8.596, 9.496], [1.618, 10.518, 8.137]]}}, "run_times": ["melt and quench on the learned potential PET-MAD-S 1.6 (with VASP's single points, to correct its pressure), 6 runs (97 to 102 atoms): 2,167 to 5,171 s each on 16 vCPUs (AMD EPYC, Intel Xeon).", "r²SCAN+rVV10 relaxation in VASP, 6 runs (97 to 102 atoms): 593 to 1,392 s each on 16 vCPUs (AMD EPYC, Intel Xeon).", "r²SCAN response to a field in VASP, 4 runs (97 to 102 atoms): 2,053 to 2,531 s each on 16 vCPUs (AMD EPYC).", "r²SCAN+rVV10 force constants in VASP, 4 runs (97 to 102 atoms): 928 to 1,431 s each on 16 vCPUs (AMD EPYC, Intel Xeon).", "r²SCAN+rVV10 elastic constants in VASP, 6 runs (97 to 102 atoms): 1,405 to 2,162 s each on 16 vCPUs (AMD EPYC, Intel Xeon).", "HSE06 levels in VASP, 4 runs (97 to 102 atoms): 212 to 717 s each on 16 vCPUs (AMD EPYC).", "r²SCAN optical spectrum in VASP, 4 runs (97 to 102 atoms): 1,361 to 2,135 s each on 16 vCPUs (AMD EPYC, Intel Xeon)."]}